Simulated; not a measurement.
{"formula": "Hf4CN3", "space_group": "R-3m", "property": "phonon spectrum", "method": {"name": "harmonic phonons by finite displacements in r²SCAN", "program": "The DFT code for the forces and phonopy 4.13 for the interpolation, with our own scripts for the force constants and sums", "known_error": "In our tests on crystals that r²SCAN makes metals without moments, the entropy at 298 K was typically 2% from the measured one and at worst 13% too low (13 crystals), the highest optical frequency at Γ, without any longitudinal shift, typically 4% and at worst 14% (14), and the zone's boundary wasn't tested."}, "notes": ["The force constants are from frozen waves at 8 distinct wavevectors, on a superlattice that is at least 12 Å across.", "The electrons are smeared by 0.15 eV, which weakens any anomaly that comes from the Fermi surface.", "The sums over the modes are given whether or not the crystal survives to each temperature, and leave out anharmonicity, thermal expansion and the electrons' part.", "The k-points can move a metal's low modes far: in our tests a denser mesh raised one by half in one metal, and made a large imaginary one real in another.", "An instability that the Fermi surface causes between the calculated wavevectors could be missed, as could a weak one to a uniform strain.", "The Debye temperature is that of a Debye spectrum with the same mean frequency, and can lie far from the usual one, which rests on the sound waves.", "The dispersion's lines are in the reciprocal axes of the conventional cell, and run from Γ up to the wave that doubles the primitive cell. A point with * is interpolated, which is least sure for the lowest branches, and can make a real mode imaginary.", "Wavevectors q are in the reciprocal axes of the conventional cell.", "The values leave out spin–orbit coupling."], "caution": "The crystal's structure or ground state is in some doubt; see the notes after the results.", "structure": {"cell": {"a": 3.223, "c": 31.563}, "sites": [["Hf", "6c", 0, 0, 0.1258], ["Hf", "6c", 0, 0, 0.3743], ["C", "3a", 0, 0, 0], ["N", "3b", 0, 0, 0.5], ["N", "6c", 0, 0, 0.2484]], "relaxed_in": "r²SCAN", "starting_structure": "a calculated one from the Materials Project"}, "values": {"has_imaginary_modes": false, "highest_frequency_cm-1": 665, "optical_frequencies_at_gamma_cm-1": [91, 91, 102, 102, 124, 124, 145, 155, 201, 463, 463, 470, 470, 488, 497, 508, 522, 522, 612, 612, 621], "frequencies_at_zone_boundary_cm-1": {"q = (0, 0, 3/2)": [55, 55, 59, 59, 86, 91, 109, 109, 123, 123, 164, 196, 462, 462, 471, 471, 487, 487, 505, 520, 520, 611, 611, 621], "q = (0, 1/2, 1)": [115, 118, 128, 137, 140, 141, 145, 152, 154, 171, 187, 199, 453, 478, 481, 488, 490, 494, 501, 514, 519, 594, 622, 664], "q = (1/2, 0, 1/2)": [115, 119, 119, 128, 141, 147, 152, 152, 157, 165, 183, 203, 452, 473, 477, 482, 485, 499, 501, 515, 516, 594, 620, 665]}, "dispersion_cm-1": {"(ζ, 0, 0)": {"ζ = 0": [0, 0, 0, 91, 91, 102, 102, 124, 124, 145, 155, 201, 463, 463, 470, 470, 488, 497, 508, 522, 522, 612, 612, 621], "ζ = 3/8*": [107, 114, 122, 127, 136, 138, 144, 147, 153, 166, 177, 192, 454, 467, 472, 479, 482, 492, 497, 516, 519, 597, 617, 649], "ζ = 3/4": [97, 98, 109, 111, 113, 128, 139, 142, 145, 151, 170, 189, 451, 459, 472, 479, 481, 489, 501, 514, 522, 605, 614, 625], "ζ = 9/8*": [56, 59, 78, 81, 100, 107, 114, 128, 128, 136, 161, 193, 459, 463, 465, 473, 485, 493, 503, 513, 521, 608, 612, 616], "ζ = 3/2": [115, 118, 128, 137, 140, 141, 145, 152, 154, 171, 187, 199, 453, 478, 481, 488, 490, 494, 501, 514, 519, 594, 622, 664]}, "(ζ, ζ, 0)": {"ζ = 0": [0, 0, 0, 91, 91, 102, 102, 124, 124, 145, 155, 201, 463, 463, 470, 470, 488, 497, 508, 522, 522, 612, 612, 621], "ζ = 1/6*": [95, 104, 108, 112, 123, 131, 139, 148, 149, 162, 170, 185, 458, 462, 465, 476, 487, 488, 498, 505, 512, 600, 609, 627], "ζ = 1/4": [111, 111, 125, 135, 141, 143, 143, 154, 162, 167, 183, 190, 454, 465, 473, 477, 482, 485, 500, 516, 516, 598, 619, 650], "ζ = 1/3*": [118, 124, 125, 133, 140, 143, 154, 155, 164, 173, 175, 183, 455, 456, 471, 474, 476, 479, 505, 507, 525, 596, 637, 641], "ζ = 1/2": [115, 118, 128, 137, 140, 141, 145, 152, 154, 171, 187, 199, 453, 478, 481, 488, 490, 494, 501, 514, 519, 594, 622, 664]}, "(0, 0, ζ)": {"ζ = 0": [0, 0, 0, 91, 91, 102, 102, 124, 124, 145, 155, 201, 463, 463, 470, 470, 488, 497, 508, 522, 522, 612, 612, 621], "ζ = 3/8*": [16, 16, 24, 87, 87, 104, 104, 124, 124, 137, 159, 200, 463, 463, 470, 470, 487, 496, 507, 522, 522, 612, 612, 621], "ζ = 3/4*": [30, 30, 47, 79, 79, 107, 107, 124, 124, 124, 162, 198, 463, 463, 471, 471, 486, 493, 507, 521, 521, 611, 611, 621], "ζ = 9/8*": [44, 44, 68, 69, 69, 107, 109, 109, 123, 123, 164, 196, 462, 462, 471, 471, 486, 490, 506, 520, 520, 611, 611, 621], "ζ = 3/2": [55, 55, 59, 59, 86, 91, 109, 109, 123, 123, 164, 196, 462, 462, 471, 471, 487, 487, 505, 520, 520, 611, 611, 621]}}, "density_of_states": {"bin_width_cm-1": 40, "percent_of_modes": [0, 1, 12, 24, 12, 0, 0, 0, 0, 0, 0, 17, 19, 1, 3, 7, 2]}, "mean_frequency_cm-1": 329, "mean_frequency_by_element_cm-1": {"Hf": 143, "C": 612, "N": 482}, "debye_temperature_of_the_mean_frequency_K": 630, "widest_gap_cm-1": 246, "branch_groups": [{"branches": 12, "range_cm-1": [0, 203], "kinetic_energy_percent": {"Hf": 99}}, {"branches": 9, "range_cm-1": [449, 525], "kinetic_energy_percent": {"N": 98}}, {"branches": 3, "range_cm-1": [594, 665], "kinetic_energy_percent": {"C": 97}}], "zero_point_energy_meV_per_atom": 61.1, "vibrational_free_energy_meV_per_atom": {"50 K": 61, "100 K": 59, "200 K": 48, "298 K": 29, "600 K": -66, "1000 K": -248}, "vibrational_entropy_J_per_K_mol_atoms": {"50 K": 1.5, "100 K": 6.2, "200 K": 14.9, "298 K": 22.0, "600 K": 37.2, "1000 K": 49.4}, "isochoric_heat_capacity_J_per_K_mol_atoms": {"50 K": 4.1, "100 K": 9.5, "200 K": 15.9, "298 K": 19.6, "600 K": 23.3, "1000 K": 24.3}, "isochoric_specific_heat_at_298_K_J_per_g_K": 0.204, "mean_on_site_force_constant_N_per_m": {"Hf": 239, "C": 267, "N": 194}, "rms_displacement_along_one_axis_at_298_K_Å": {"Hf": 0.052, "C": 0.057, "N": 0.061}, "rms_displacement_along_one_axis_at_0_K_Å": {"Hf": 0.027, "C": 0.049, "N": 0.051}, "rms_displacement_by_axis_at_298_K_Å": {"Hf": {"c": 0.051, "perpendicular to c": 0.052}, "C": {"c": 0.058, "perpendicular to c": 0.056}, "N": {"c": 0.06, "perpendicular to c": 0.062}}}, "ground_state": {"method": "r²SCAN", "program": "dft", "energy_above_hull_meV_per_atom": 23, "magnetic_order": "none"}, "notes_on_the_results": {"notes": ["The zone's boundary is listed only where a wave doubles the cell. The softest mode there has 95% of its kinetic energy on Hf, and moves the atoms mostly perpendicular to c.", "The remaining notes are on the crystal's structure and ground state.", "Another structure of this formula, one from Alexandria in space group Pm-3m, lies 10 meV per atom below the crystal."]}, "run_times": {"this_property": ["r²SCAN single point (8 atoms, 1,024 k-points): 36 s on 4 vCPUs (Intel Xeon).", "r²SCAN single point, 63 runs: from 18 s (8 atoms, 1,024 k-points) to 6.5 min (32 atoms, 256 k-points) on 16 vCPUs, summing to 2.3 h.", "phonopy, phonon spectrum and thermal properties from given force constants (8 atoms): 2 s on 4 vCPUs (Intel Xeon).", "phonopy, phonon density of states from given force constants (8 atoms): 1 s on 4 vCPUs (Intel Xeon).", "phonopy, phonon dispersion from given force constants (8 atoms): 1 s on 4 vCPUs (Intel Xeon).", "Together these used 37 vCPU-hours."]}}